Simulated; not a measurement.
{"formula": "Sc2Cu2Zn3", "space_group": "C2/m", "property": "surface energy and work function", "of": {"face": "(2 0 -1)", "terminations": ["half a plane of Sc, with Sc at 0.12 Å beneath it as cut", "half a plane of Sc, with Zn at 1.23 Å beneath it as cut"]}, "method": {"name": "r²SCAN on a slab", "program": "dft", "known_error": "In our r²SCAN tests, work functions were 0.2 eV too low on average and up to 0.7 (37 faces of 16 crystals), and five elements' mean surface energies within 21% of measurement; compounds' are untested."}, "notes": ["The surface stress is rough: in our test on one face of a metal, it went from 0.8 to 1.9 N/m with the mesh and the thickness.", "The cut leaves half of one plane on each side, and a face that ends in a whole plane can have very different values.", "The cut breaks 30.8 Sc–Zn (2.90 to 3.07 Å), 15.4 Sc–Cu (2.66 to 2.78 Å), 5.8 Sc–Sc (3.46 to 3.50 Å) and 3.9 Zn–Zn (2.58 Å) bonds per nm², for the two new faces together.", "The slab's two sides differ, so its energy and stress are their means, and any pair of numbers is in the order of the terminations.", "The slab is bare and stoichiometric. A learned potential (PET-OMat) chose its cut and starting positions, from which r²SCAN relaxed it, with its middle held. A reconstruction may have been missed, and no other thickness was tried."], "values": {"mean_surface_energy_J_per_m2": 1.53, "work_function_eV": [2.92, 3.15], "mean_tensile_surface_stress_averaged_over_directions_N_per_m": 1.1, "outer_atoms_move_out_from_slab_middle_A": [{"Sc": -0.12}, {"Sc": -0.25}]}, "structure": {"cell": {"a": 9.038, "b": 4.129, "c": 6.35, "beta": 111.79}, "sites": [["Sc", "4i", 0.3568, 0, 0.2282], ["Cu", "4i", 0.355, 0, 0.7947], ["Zn", "2a", 0, 0, 0], ["Zn", "4i", 0.1196, 0, 0.4354]], "relaxed_in": "r²SCAN", "starting_structure": "a calculated one from the Alexandria database", "slab": {"atoms": 56, "thickness_A": 17.0, "surface_cell": {"a": 4.13, "b": 12.56, "gamma": 90.0}}}, "ground_state": {"method": "r²SCAN", "program": "dft", "energy_above_hull_meV_per_atom": 18, "magnetic_order": "none"}, "notes_on_the_results": {"notes": ["Another cut of this face gives 1.48 J/m², as the mean of its two sides."]}, "run_times": {"this_property": ["The learned potential PET-OMat, first guess at the structure, which DFT may not use (7 atoms): 9 s on 4 vCPUs (AMD EPYC).", "The learned potential PET-OMat, screening and relaxations of candidate slabs, 3 runs (at most 112 atoms): from 36 s (1 face) to 3.4 min (14 faces) on 16 vCPUs (AMD EPYC), summing to 4.8 min.", "r²SCAN relaxation in a fixed cell, 6 runs (cell with vacuum): from 60 s (21 atoms, 81 k-points, 4 steps) to 5.3 min (56 atoms, 27 k-points, 5 steps) on 16 vCPUs (Intel Xeon), summing to 13 min.", "r²SCAN single point, 11 runs: from 37 s (7 atoms, 2,156 k-points) to 3.4 min (56 atoms, 70 k-points, cell with vacuum) on 16 vCPUs (Intel Xeon), summing to 18 min.", "Together these used 9.6 vCPU-hours.", "These runs were for 6 cuts of its faces together."]}}